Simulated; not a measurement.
{"formula": "Cu6Zn3Sn3Se4S8", "space_group": "Cm", "property": "a calculation that gave no result", "of": {"calculation": "a switching path"}, "method": {"name": "a switching path, for the crystal as relaxed in r²SCAN", "program": "The DFT code for the ground state"}, "notes": ["The remaining notes are on the crystal's structure and ground state.", "r²SCAN puts Cu's and Ag's filled d levels too high, so such a compound's gap is typically 0.6 to 1.1 eV too narrow, and can close."], "caution": "The crystal's structure or ground state is in some doubt; see the notes after the results.", "structure": {"cell": {"a": 7.799, "b": 7.742, "c": 17.033, "beta": 103.3}, "sites": [["Cu", "4b", 0, 0.2345, 0], ["Cu", "4b", 0.1628, 0.2498, 0.3289], ["Cu", "4b", 0.3354, 0.2361, 0.6698], ["Zn", "2a", 0.1785, 0, 0.8422], ["Zn", "2a", 0.507, 0, 0.5133], ["Zn", "2a", 0.8412, 0, 0.1723], ["Sn", "2a", 0.0023, 0, 0.5086], ["Sn", "2a", 0.3323, 0, 0.1702], ["Sn", "2a", 0.6662, 0, 0.8401], ["Se", "2a", 0.2189, 0, 0.4168], ["Se", "2a", 0.5495, 0, 0.0791], ["Se", "2a", 0.695, 0, 0.4161], ["Se", "2a", 0.8852, 0, 0.7499], ["S", "2a", 0.0335, 0, 0.084], ["S", "2a", 0.3686, 0, 0.7529], ["S", "4b", 0.0493, 0.2551, 0.5973], ["S", "4b", 0.2141, 0.2437, 0.9275], ["S", "4b", 0.3772, 0.2565, 0.2578]], "relaxed_in": "r²SCAN", "starting_structure": "a calculated one from the Materials Project"}, "ground_state": {"method": "r²SCAN", "program": "dft", "energy_above_hull_meV_per_atom": 18, "magnetic_order": "none"}, "notes_on_the_results": {"notes": ["The polarisation would be the change from a reference, a non-polar structure halfway to the reversed crystal, and each one that DFT was given couldn't be relaxed, or changed too far as it relaxed. The search found only far references, which take a large shear, or a shift of over 1.2 Å for some atom or 0.56 Å as a root mean square. A real crystal may well not switch by so long a route. Of five far references that were found, DFT was given only the one that a learned potential, PET-OMat, chose after relaxing each itself. No value here is the potential's.", "The remaining notes are on the crystal's structure and ground state.", "The ground state's band edges weren't searched for again with spin–orbit coupling, so its gap with that may be too wide."]}, "run_times": {"this_calculation": ["The learned potential PET-OMat, screening of polarisation-switching paths (24 atoms, 5 paths): 62 s on 4 vCPUs (AMD EPYC).", "r²SCAN relaxation, 3 runs (24 atoms): from 29 s (192 k-points, 2 steps) to 2.9 min (48 k-points, 25 steps) on 16 vCPUs, summing to 5.3 min.", "Together these used 88 vCPU-minutes."]}}